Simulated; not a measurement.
{"material": "amorphous Hf₀.₅Si₀.₅O₁.₇₁N₀.₁₉ on GaN", "family": "amorphous insulators on GaN and silicon carbide", "design": {"channel": "GaN", "host": "Hf", "guest": "Si", "share": 0.5, "nitrogen": 0.1}, "what": "one cell of amorphous Hf₀.₅Si₀.₅O₁.₇₁N₀.₁₉", "formula": "Hf19N8O64Si19", "method": "Quenched from the melt with the learned potential PET-MAD, which also gave the vibrations, and relaxed with its cell in r²SCAN (our DFT code). The gap with vibrations is from one snapshot, so its difference from the gap at rest is noisy. A gap is at Γ. It passes over one filled level for every 20 anions, and up to as many empty ones that are spread over fewer than ten atoms. The optical permittivity is from r²SCAN in VASP.", "check_against_measurements": {"summary": "Barriers for holes were compared with 18 photoemission values from three groups, mostly of simple oxides on GaN. A change of insulator within one group's values was 0.63 eV off, against 1.03 eV for predicting no change, but among the metal oxides alone it was hardly better than predicting no change. Barriers for electrons failed the same check (1.6 eV off, no better than no change), and oxynitrides, the interface's own dipole and the other properties are unchecked.", "properties": {"barrier for holes": {"bar": "missed, with an error in a change of 0.63 eV, where 0.5 was allowed and predicting no change gives 1.03", "least_change_taken_as_resolved": "0.65 eV"}}, "failed": {"barrier for electrons": "an error in a change of 1.63 eV, against a bar of 0.50 and 1.60 for predicting no change"}}, "known_limit": "Against 12 measured cases on GaN and SiC, ten of this method's conduction edges were within about 0.8 eV, as often high as low. MgO's was about 3 eV too low, and that of an oxide of Al and Ti 1.5 eV too high. So a change in the barrier for electrons between insulators was no better than predicting none.", "caveats": ["By our own rule, a cell is partly crystallised if its cations' strongest Bragg peak is over half a perfect crystal's. Glassy ones have 0.15 to 0.4 of it, and some lie between.", "The hybrid's gaps of these glasses can miss those of real films by about 2 eV either way. Silica's is 9.9 eV against a measured 8.9 (Afanas'ev and Stesmans, 2000), and MgO's barriers on GaN are 2.3 eV for holes and 0.1 for electrons, against a measured 1.2 and 2.8 (Supardan and colleagues, 2019)."], "quench_ps": 14.4, "partly_crystallised": false, "density_g_cm3": 5.682, "optical_permittivity_zz": 3.245, "gap_ev": {"r2scan": 4.51, "hse06": 5.503, "dielectric_dependent_pbe0": 6.783, "dielectric_dependent_pbe0_with_vibrations": 6.273}, "cations": {"Hf": {"anions_around": 6.0, "median_bond_angstrom": 2.111}, "Si": {"anions_around": 4.0, "median_bond_angstrom": 1.63}}, "largest_force_left_ev_angstrom": 0.039, "structure_from_learned_potential": {"lattice_angstrom": [[11.394, 0.0, 0.0], [0.0, 11.394, 0.0], [0.0, 0.0, 11.394]], "sites_fractional": [["Hf", 0.4389, 0.6249, 0.8558], ["O", 0.4802, 0.1876, 0.5021], ["O", 0.5637, 0.4142, 0.5303], ["Si", 0.8253, 0.6069, 0.0563], ["O", 0.8998, 0.1992, 0.5198], ["Si", 0.2665, 0.7698, 0.6508], ["O", 0.1481, 0.3253, 0.8915], ["O", 0.6346, 0.2714, 0.9669], ["O", 0.2901, 0.5184, 0.3549], ["O", 0.0002, 0.2579, 0.7173], ["O", 0.9618, 0.8993, 0.8375], ["O", 0.0847, 0.5415, 0.677], ["O", 0.3175, 0.3465, 0.1184], ["Si", 0.0945, 0.2178, 0.8202], ["O", 0.6756, 0.2155, 0.5897], ["Hf", 0.4099, 0.9504, 0.8236], ["O", 0.6058, 0.4356, 0.1878], ["Si", 0.9612, 0.1121, 0.0282], ["O", 0.6189, 0.0511, 0.995], ["O", 0.2296, 0.943, 0.9117], ["Si", 0.1622, 0.6568, 0.0045], ["O", 0.8744, 0.4441, 0.6376], ["O", 0.293, 0.6101, 0.9705], ["Si", 0.9976, 0.4887, 0.5777], ["O", 0.3209, 0.8116, 0.2965], ["Hf", 0.1936, 0.3788, 0.3835], ["N", 0.1268, 0.7756, 0.7023], ["Hf", 0.8194, 0.261, 0.687], ["O", 0.7958, 0.6945, 0.3568], ["Si", 0.7157, 0.7574, 0.5987], ["O", 0.3839, 0.4373, 0.8673], ["N", 0.4684, 0.6555, 0.159], ["O", 0.7605, 0.1533, 0.8111], ["Si", 0.4863, 0.0799, 0.0367], ["Si", 0.6288, 0.5277, 0.4719], ["O", 0.4632, 0.7961, 0.9058], ["Hf", 0.0916, 0.185, 0.5647], ["Hf", 0.3931, 0.6564, 0.3219], ["O", 0.74, 0.0526, 0.4318], ["O", 0.0064, 0.9902, 0.0862], ["O", 0.9143, 0.7183, 0.0319], ["O", 0.5763, 0.5474, 0.7711], ["Hf", 0.8356, 0.7905, 0.8803], ["N", 0.8857, 0.4922, 0.134], ["O", 0.8072, 0.9847, 0.6411], ["Si", 0.7093, 0.1525, 0.9441], ["Hf", 0.2088, 0.8905, 0.4075], ["O", 0.2759, 0.7566, 0.5104], ["O", 0.5516, 0.5265, 0.986], ["O", 0.4743, 0.1751, 0.1413], ["Hf", 0.7584, 0.554, 0.7484], ["Hf", 0.5589, 0.8072, 0.0797], ["O", 0.2629, 0.2558, 0.5289], ["Hf", 0.0089, 0.8249, 0.197], ["O", 0.7977, 0.2481, 0.3019], ["N", 0.0107, 0.8217, 0.3983], ["Hf", 0.1135, 0.9489, 0.7657], ["O", 0.7825, 0.5842, 0.9211], ["N", 0.2444, 0.1177, 0.1411], ["O", 0.0072, 0.2126, 0.1168], ["O", 0.3511, 0.6773, 0.7179], ["Si", 0.0549, 0.659, 0.7521], ["Si", 0.0236, 0.5224, 0.1858], ["O", 0.6181, 0.8364, 0.2429], ["O", 0.5355, 0.0019, 0.7203], ["O", 0.4996, 0.2929, 0.7163], ["O", 0.1767, 0.1374, 0.7367], ["O", 0.4363, 0.9492, 0.0874], ["Si", 0.9186, 0.7106, 0.4322], ["Hf", 0.7642, 0.4063, 0.2447], ["N", 0.0717, 0.0064, 0.5769], ["O", 0.0228, 0.6515, 0.2424], ["O", 0.9375, 0.0607, 0.3474], ["O", 0.6269, 0.8476, 0.542], ["O", 0.7249, 0.3818, 0.7769], ["Si", 0.348, 0.1723, 0.4495], ["O", 0.8394, 0.8525, 0.2069], ["Hf", 0.2482, 0.9449, 0.0941], ["Hf", 0.9223, 0.9532, 0.5019], ["O", 0.0892, 0.6356, 0.8875], ["Hf", 0.256, 0.4242, 0.9808], ["N", 0.1423, 0.9395, 0.2485], ["Hf", 0.0833, 0.1118, 0.237], ["O", 0.6966, 0.8292, 0.9756], ["O", 0.716, 0.7486, 0.7411], ["O", 0.0244, 0.1238, 0.8998], ["O", 0.1265, 0.5343, 0.079], ["Si", 0.7386, 0.7622, 0.2438], ["O", 0.307, 0.0394, 0.4353], ["O", 0.1135, 0.2061, 0.3804], ["Si", 0.5747, 0.5595, 0.1229], ["O", 0.9673, 0.5865, 0.4792], ["O", 0.0753, 0.3864, 0.5181], ["O", 0.3412, 0.2507, 0.3226], ["N", 0.7031, 0.6498, 0.1382], ["Si", 0.5488, 0.2841, 0.5861], ["O", 0.695, 0.6125, 0.5739], ["O", 0.8221, 0.1293, 0.0248], ["Hf", 0.558, 0.3817, 0.8552], ["O", 0.3007, 0.9074, 0.691], ["O", 0.8518, 0.779, 0.5487], ["Hf", 0.6512, 0.0177, 0.5898], ["O", 0.1547, 0.7766, 0.0757], ["O", 0.7358, 0.4739, 0.3968], ["O", 0.9125, 0.6637, 0.7556], ["Si", 0.835, 0.151, 0.395], ["O", 0.0712, 0.4196, 0.2688], ["O", 0.4112, 0.1009, 0.9196], ["Si", 0.3427, 0.2187, 0.1776], ["O", 0.5371, 0.6129, 0.4105]]}, "structure_after_r2scan": {"lattice_angstrom": [[11.487, -0.132, 0.157], [-0.132, 11.3, 0.03], [0.157, 0.03, 11.397]], "sites_fractional": [["Hf", 0.4353, 0.6222, 0.8539], ["O", 0.4744, 0.1867, 0.5032], ["O", 0.5555, 0.41, 0.5385], ["Si", 0.8201, 0.5981, 0.055], ["O", 0.8976, 0.2027, 0.5112], ["Si", 0.2736, 0.7843, 0.653], ["O", 0.1488, 0.3238, 0.8747], ["O", 0.6438, 0.2868, 0.9655], ["O", 0.2871, 0.5344, 0.3529], ["O", 0.9978, 0.2511, 0.7095], ["O", 0.9729, 0.8961, 0.8533], ["O", 0.0884, 0.556, 0.666], ["O", 0.3132, 0.3391, 0.1111], ["Si", 0.0911, 0.2143, 0.8088], ["O", 0.6709, 0.2093, 0.5914], ["Hf", 0.4195, 0.9465, 0.8384], ["O", 0.5899, 0.4287, 0.1895], ["Si", 0.9669, 0.1258, 0.0306], ["O", 0.6385, 0.065, 0.005], ["O", 0.2444, 0.9363, 0.9299], ["Si", 0.1592, 0.6538, 0.0029], ["O", 0.8821, 0.4449, 0.6437], ["O", 0.2893, 0.6062, 0.9722], ["Si", 0.0015, 0.4929, 0.5751], ["O", 0.3213, 0.8257, 0.2773], ["Hf", 0.195, 0.3869, 0.3775], ["N", 0.133, 0.7888, 0.7047], ["Hf", 0.8187, 0.2635, 0.6789], ["O", 0.7879, 0.6849, 0.3577], ["Si", 0.7114, 0.7509, 0.6009], ["O", 0.3785, 0.4358, 0.8651], ["N", 0.4639, 0.653, 0.1624], ["O", 0.7699, 0.1594, 0.8126], ["Si", 0.5033, 0.0842, 0.0424], ["Si", 0.62, 0.5234, 0.4744], ["O", 0.4675, 0.789, 0.916], ["Hf", 0.0895, 0.1847, 0.5501], ["Hf", 0.3953, 0.6717, 0.3256], ["O", 0.7455, 0.0442, 0.4357], ["O", 0.9898, 0.0022, 0.0963], ["O", 0.9087, 0.7122, 0.0269], ["O", 0.5747, 0.547, 0.7739], ["Hf", 0.8383, 0.7918, 0.8799], ["N", 0.8783, 0.4849, 0.135], ["O", 0.8125, 0.9807, 0.644], ["Si", 0.7216, 0.1709, 0.9471], ["Hf", 0.1878, 0.9015, 0.4178], ["O", 0.283, 0.7782, 0.5102], ["O", 0.5408, 0.5245, 0.9872], ["O", 0.4843, 0.1832, 0.1427], ["Hf", 0.7597, 0.552, 0.7493], ["Hf", 0.5632, 0.8038, 0.0819], ["O", 0.2587, 0.2599, 0.5235], ["Hf", 0.0004, 0.8255, 0.1926], ["O", 0.7861, 0.2442, 0.2995], ["N", 1.0, 0.8179, 0.3927], ["Hf", 0.132, 0.9504, 0.7999], ["O", 0.7792, 0.5683, 0.9217], ["N", 0.2615, 0.1034, 0.1547], ["O", 0.0357, 0.223, 0.1073], ["O", 0.3543, 0.6884, 0.718], ["Si", 0.0578, 0.6678, 0.7497], ["Si", 0.0148, 0.5188, 0.1843], ["O", 0.612, 0.8231, 0.2515], ["O", 0.5483, 0.9931, 0.7339], ["O", 0.4939, 0.2803, 0.7224], ["O", 0.1688, 0.1256, 0.728], ["O", 0.4577, 0.9511, 0.0926], ["Si", 0.909, 0.7048, 0.4293], ["Hf", 0.7473, 0.4007, 0.2413], ["N", 0.0764, 0.0069, 0.5334], ["O", 0.0114, 0.6503, 0.2364], ["O", 0.9351, 0.065, 0.3365], ["O", 0.6251, 0.8425, 0.5483], ["O", 0.7124, 0.3798, 0.7596], ["Si", 0.3466, 0.1776, 0.4455], ["O", 0.8314, 0.845, 0.2062], ["Hf", 0.269, 0.9224, 0.1307], ["Hf", 0.9162, 0.9517, 0.4911], ["O", 0.0939, 0.6384, 0.8825], ["Hf", 0.2483, 0.4182, 0.9777], ["N", 0.134, 0.9365, 0.2505], ["Hf", 0.0909, 0.1121, 0.2303], ["O", 0.6999, 0.8303, 0.9768], ["O", 0.7177, 0.742, 0.7429], ["O", 0.0303, 0.1189, 0.8994], ["O", 0.1153, 0.5286, 0.0723], ["Si", 0.7317, 0.7514, 0.246], ["O", 0.3023, 0.0447, 0.427], ["O", 0.1143, 0.2144, 0.3696], ["Si", 0.5641, 0.5534, 0.1237], ["O", 0.9602, 0.5823, 0.4744], ["O", 0.0785, 0.3911, 0.5153], ["O", 0.3472, 0.2602, 0.3204], ["N", 0.6978, 0.641, 0.138], ["Si", 0.5444, 0.2766, 0.5911], ["O", 0.6897, 0.606, 0.5746], ["O", 0.8359, 0.171, 0.0257], ["Hf", 0.5525, 0.3804, 0.8529], ["O", 0.3103, 0.9186, 0.7037], ["O", 0.8459, 0.7732, 0.5472], ["Hf", 0.6576, 0.0123, 0.5986], ["O", 0.1509, 0.7729, 0.0769], ["O", 0.7228, 0.4662, 0.395], ["O", 0.916, 0.667, 0.7581], ["Si", 0.8336, 0.15, 0.3892], ["O", 0.0704, 0.4248, 0.2702], ["O", 0.4309, 0.1018, 0.9252], ["Si", 0.3506, 0.2176, 0.1781], ["O", 0.5308, 0.6085, 0.4139]]}, "run_times": ["r²SCAN and HSE06 on the channel's crystal in our DFT code (4 atoms): 11 s on 16 vCPUs (Intel Xeon).", "melt, quench and vibrations of the glass with PET-MAD, 6 runs (110 atoms): 925 to 1,493 s each on 4 vCPUs (Intel Xeon).", "r²SCAN relaxation of the glass in our DFT code, 6 runs (110 atoms): 160 to 501 s each on 16 vCPUs (AMD EPYC).", "levels of the glass in our DFT code, once with HSE06 and twice with dielectric-dependent PBE0, 6 runs (110 atoms): 530 to 707 s each on 16 vCPUs (AMD EPYC, Intel Xeon).", "melt and quench of the insulator on the channel with PET-MAD, 10 runs (287 atoms): 1,069 to 3,709 s each on 16 vCPUs (AMD EPYC, Intel Xeon).", "r²SCAN relaxation of the stack in our DFT code, 10 runs (377 atoms): 346 to 1,302 s each on 16 vCPUs (AMD EPYC, Intel Xeon)."]}